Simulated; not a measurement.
{"formula": "C19H15NOS2", "space_group": "P2_1", "property": "spin–orbit splittings at the band edges", "method": {"name": "r²SCAN with spin–orbit coupling", "program": "dft", "known_error": "In our tests on 11 semiconductors with no atom heavier than tellurium, r²SCAN's split-off energies were typically 5% under the measured ones (in Carrier and Wei, arXiv:cond-mat/0403409), while its gaps are usually too narrow, and its spin splittings have had only one test against measurement (Sakano et al., arXiv:1205.3005)."}, "notes": ["The bands, and so the gap, were made self-consistent with spin–orbit coupling, with no atom moved.", "Coordinates of k are in the reciprocal axes of the conventional cell.", "The remaining notes are on the crystal's structure and ground state.", "In a crystal of molecules, the gap in r²SCAN+rVV10 was typically 35 to 45% narrower than by G₀W₀ in our tests."], "structure": {"cell": {"a": 8.339, "b": 8.166, "c": 11.984, "beta": 109.04}, "sites": [["C", "2a", 0.0209, 0, 0.1192], ["C", "2a", 0.0342, 0.0575, 0.2444], ["C", "2a", 0.0422, 0.7284, 0.756], ["C", "2a", 0.0478, 0.4207, 0.7116], ["C", "2a", 0.084, 0.4012, 0.6078], ["C", "2a", 0.0859, 0.2963, 0.7959], ["C", "2a", 0.1592, 0.2551, 0.5901], ["C", "2a", 0.1574, 0.1496, 0.7793], ["C", "2a", 0.1931, 0.1309, 0.6743], ["C", "2a", 0.227, 0.7337, 0.8263], ["C", "2a", 0.299, 0.789, 0.9398], ["C", "2a", 0.3191, 0.8589, 0.3401], ["C", "2a", 0.3166, 0.7644, 0.4367], ["C", "2a", 0.3584, 0.7865, 0.2469], ["C", "2a", 0.3496, 0.5975, 0.438], ["C", "2a", 0.3878, 0.619, 0.2474], ["C", "2a", 0.3828, 0.5245, 0.3428], ["C", "2a", 0.4578, 0.2203, 0.1029], ["C", "2a", 0.4786, 0.7817, 0.9804], ["H", "2a", 0.0256, 0.3154, 0.2061], ["H", "2a", 0.0203, 0.7658, 0.6646], ["H", "2a", 0.0548, 0.4974, 0.5415], ["H", "2a", 0.0524, 0.2721, 0.9646], ["H", "2a", 0.1939, 0.2372, 0.5114], ["H", "2a", 0.1876, 0.0551, 0.8462], ["H", "2a", 0.2231, 0.8381, 0.99], ["H", "2a", 0.2518, 0.0183, 0.6591], ["H", "2a", 0.2871, 0.8216, 0.5092], ["H", "2a", 0.3647, 0.8626, 0.1745], ["H", "2a", 0.3485, 0.5241, 0.5132], ["H", "2a", 0.3277, 0.1976, 0.0971], ["H", "2a", 0.4068, 0.3939, 0.3436], ["H", "2a", 0.4162, 0.5627, 0.1739], ["H", "2a", 0.442, 0.3206, 0.9328], ["O", "2a", 0.0648, 0.0765, 0.0459], ["N", "2a", 0.0441, 0.3467, 0.8946], ["S", "2a", 0.2643, 0.0698, 0.3321], ["S", "2a", 0.3828, 0.6707, 0.7699]], "relaxed_in": "r²SCAN+rVV10", "starting_structure": "a measured one from the Crystallography Open Database"}, "values": {"r²SCAN_gap_without_the_coupling_eV": 3.27, "r²SCAN_gap_with_the_coupling_eV": 3.27, "valence_top_at": "Γ", "conduction_bottom_at": "zone-boundary point k = (0.5, 0, −0.5)", "valence_spin_splitting_meV": 0, "valence_spin_splitting_coefficient_α_eV_Å": "under 0.05", "conduction_spin_splitting_meV": 0, "conduction_spin_splitting_coefficient_α_eV_Å": "under 0.05"}, "ground_state": {"method": "r²SCAN+rVV10", "program": "dft", "energy_above_hull_meV_per_atom": 183, "magnetic_order": "none"}, "notes_on_the_results": {"notes": ["Without the coupling, neither edge is a threefold level that lies clear of the other bands, so no split-off energy is given.", "Spins at the valence edge: the band's two branches lie within 1 meV of each other. Near Γ they have no splitting that is linear in k, or one with a coefficient under 0.05 eV Å.", "Spins at the conduction edge: the band's two branches lie within 1 meV of each other. Near the zone-boundary point k = (0.5, 0, −0.5) they have no splitting that is linear in k, or one with a coefficient under 0.05 eV Å.", "The remaining notes are on the crystal's structure and ground state.", "Its volume ends 5% smaller than in the measured structure from which it began. The calculation leaves out thermal and zero-point expansion."]}, "run_times": {"this_property": ["r²SCAN single point, 2 runs (76 atoms): 12 s (12 k-points) and 42 s (60 k-points) on 16 vCPUs (AMD EPYC).", "r²SCAN single point with band energies, 3 runs (76 atoms, 12 k-points): from 20 s (bands at 11 k-points) to 63 s (bands at 60 k-points) on 16 vCPUs (AMD EPYC), summing to 2.1 min.", "r²SCAN+SOC single point with band energies (76 atoms, 12 k-points, with a search for the band edges over many further k-points): 4.0 min on 16 vCPUs (AMD EPYC).", "Together these used 1.9 vCPU-hours."]}}